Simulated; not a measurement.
{"formula": "RbLi2SbS4", "space_group": "I-42m", "property": "Mössbauer parameters", "of": {"nucleus": "121Sb"}, "method": {"name": "r²SCAN+rVV10", "program": "dft", "known_error": "In our tests its isomer shifts missed 16 measured ones by 0.5 mm/s on average, and its quadrupole couplings missed 83 measured ones of various elements, three of them Sb's, by 10% in the median."}, "notes": ["The parameters are for atoms at rest. Velocities are for the γ ray of 37.13 keV. The coupling is eQVzz, for the ground level's tabulated quadrupole moment Q of −543 mb (Stone, IAEA, INDC(NDS)-0833, 2021).", "The isomer shift is against InSb, from the density at the nucleus by a straight line that is fitted to the measured shifts of 16 sites. In our tests that line put InSb itself at +0.47 mm/s, and not at zero. How well it ranks similar crystals hasn't been tested.", "Spin–orbit coupling is left out, which can move the gradients at and beside Sb. In our tests it moved some heavy elements' by next to nothing, and Bi's in Bi₂Se₃ by over half.", "The remaining notes are on the crystal's structure and ground state.", "The gap in r²SCAN+rVV10 is typically 20 to 30% too narrow, by our tests."], "structure": {"cell": {"a": 6.791, "c": 8.517}, "sites": [["Rb", "2a", 0, 0, 0], ["Li", "4d", 0, 0.5, 0.25], ["Sb", "2b", 0, 0, 0.5], ["S", "8i", 0.1981, 0.1981, 0.3395]], "relaxed_in": "r²SCAN+rVV10", "starting_structure": "a calculated one from the Alexandria database"}, "values": {"sites": {"Sb": {"isomer_shift_mm_per_s": 2.72, "quadrupole_coupling_mm_per_s": 0.65, "Vzz_1e21_V_per_m2": -1.48, "asymmetry": 0, "Vzz_axis": "along c"}}}, "ground_state": {"method": "r²SCAN+rVV10", "program": "dft", "energy_above_hull_meV_per_atom": 4, "magnetic_order": "none"}, "notes_on_the_results": {"notes": ["By Löwdin's projections, Sb's valence shell holds 1.33 s and 2.47 p electrons, of which the p orbital along the axis of Vzz holds 0.83 electrons, and the two across it 0.82 each on average. These counts move charge from anions to cations, so they compare only between sites with like neighbours, and to about 0.03 electron. In our tests an imbalance of under 0.2 electron followed the gradient poorly. In a few test crystals an s electron was worth about −19 mm/s of shift, and a p electron +1."]}, "run_times": {"this_property": ["r²SCAN+rVV10 single point with electric field gradients (8 atoms, 192 k-points): 17 s on 4 vCPUs (Intel Xeon).", "r²SCAN+rVV10 single point (8 atoms, 192 k-points): 21 s on 4 vCPUs (Intel Xeon).", "Together these used 2.5 vCPU-minutes."]}}